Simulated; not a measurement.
{"guest": "F", "face": "TiN(100)", "about": "F in place of Ti, from the face inwards. That bears on whether it gathers at the face of a growing film of TiN, or is buried in it.", "method": "Plane-wave PAW DFT in VASP 6.6.1, with its usual datasets at 450 eV. rev-vdW-DF2 made the structures, from the proposals of the learned potential PET-MAD. RPBE, BEEF-vdW and r²SCAN+rVV10 are single points on those, with all lengths scaled to each one's own lattice. The face is an ideal one, in a small cell with no other defect, and energies are electronic unless they say otherwise. The slab is Ti48N48, 10.6 Å thick with its lowest 32 atoms held, in a cell of 0.72 nm² by 24.1 Å. Its k-mesh is 3×3 for structures and 4×4 shifted for energies, which are extrapolated from a Gaussian smearing of 0.2 eV, and have a dipole correction. The slab's runs have no spin, and each state was tested for a magnet from one start in rev-vdW-DF2. Against rev-vdW-DF2's, lengths are +1.1% in RPBE, +0.6% in BEEF-vdW, +0.0% in r²SCAN+rVV10. The guest is counted from HF less ½ H2, in the gas, and the atom that it replaces from solid Ti, which needn't be in equilibrium with this compound.", "search": "One Ti atom was replaced in each of 3 of its planes. At each site, PET-MAD relaxed 32 starts up to 1.5 Å off the site, and DFT the lowest one or two that stayed within 2.4 Å of it and left the other atoms on theirs. Any structure in which whole planes of the film had slid was set aside, even if lower, since these values are for the unfaulted film. The guest may be lower between the atoms, on top of the face, or where a neighbour has filled the site, none of which is sought here, and nor is any barrier.", "known_errors": ["Our check against measurements, mostly quoted ones, had only lone atoms in pure metals, with no halogen and only two on a lattice site. It added the interstitials' zero-point energies. For the deepest H's energy against the enthalpy of solution in the bulk, in 14 cases (H), rev-vdW-DF2 was off by a mean 0.11 eV (24% of their mean size), and by 21% in the changes between them, which met our mark. The first figure is 42% in RPBE, 52% in BEEF-vdW and 23% in r²SCAN+rVV10. For the face's state against the deepest, beside the enthalpy of segregation, in 15 cases (C, S, Si and H), rev-vdW-DF2 was off by a mean 0.29 eV (23% of their mean size), and by 56% in the changes between them, which missed our mark. The first figure is 25% in RPBE, 25% in BEEF-vdW and 30% in r²SCAN+rVV10. Those on a lattice site were off by 0.70 eV (50%) and 0.75 eV (79%), against measurements that we had marked beforehand as weak.", "In random samples, the differences between a case's states and tops moved by a mean 0.01 eV (1% of their mean size) and at most 0.10 eV, in 174 cases, with two more k-points each way in rev-vdW-DF2. Lone atoms' formation energies then moved by a mean 0.01 eV (1% of their mean size) and at most 0.14 eV, in 171 cases. The Bader charges' grid wasn't tested.", "Our DFT code, a second code with its own datasets, differed on the energies between states and tops by a mean 0.02 eV (1% of their mean size) and at most 0.14 eV, in 122 cases, and in r²SCAN+rVV10 by a mean 0.02 eV (1% of their mean size) and at most 0.15 eV, in 122 cases. It didn't repeat the formation energies.", "On lattice sites, a larger slab moved those differences in rev-vdW-DF2 by a mean 0.11 eV (13% of their mean size) and at most 0.53 eV, in 18 cases, and the formation energies by a mean 0.09 eV (5% of their mean size) and at most 0.59 eV, in 20 cases.", "Between the atoms, a larger slab moved those differences in rev-vdW-DF2 by a mean 0.08 eV (4% of their mean size) and at most 0.37 eV, in 9 cases, and the formation energies by a mean 0.05 eV (4% of their mean size) and at most 0.20 eV, in 9 cases.", "With three times the starts, on the same potential, 1 of 119 states and 1 of 15 tops were new or over 0.05 eV lower."], "sites": [{"site_under_the_outermost_atoms_Å": 0.2, "outcome": "No minimum was found with the guest on that site. DFT's starts ended 2 with the guest over 2.4 Å from the site and 1 with one of the film's atoms moved by over 1.5 Å."}, {"site_under_the_outermost_atoms_Å": 2.2, "the_guest_lies": "beside or over the vacancy, rather than in it", "formation_energy_eV": {"rev-vdW-DF2": 5.58, "RPBE": 5.45, "BEEF-vdW": 5.21, "r²SCAN+rVV10": 5.18, "range": "0.40 eV, 7% of their mean size", "signs": "agree"}, "energy_over_that_at_4.2_Å_eV": {"rev-vdW-DF2": -0.8, "RPBE": -0.72, "BEEF-vdW": -0.77, "r²SCAN+rVV10": -0.82, "range": "0.10 eV, 13% of their mean size", "signs": "agree"}, "in_rev-vdW-DF2": {"move_off_the_site_Å": 0.9, "height_over_the_clean_face's_outermost_atoms_Å": -1.3, "nearest_neighbours_Å": {"N": [2.14, 2.36, 2.36, 2.36, 2.36], "Ti": [2.24, 2.25, 2.26, 2.26]}, "bader_charge_e": -0.71, "largest_move_of_a_film_atom_Å": 0.85, "it_and_its_neighbours_Å": "F 0.00 0.00 -1.30; N 0.00 -0.01 0.85; Ti 0.00 1.93 -0.15; Ti 0.00 -1.93 -0.15; Ti -1.95 0.00 -0.16; Ti 1.96 0.00 -0.16; N 0.00 2.20 -2.15; N -2.20 0.00 -2.15; N 0.00 -2.20 -2.15; N 2.20 0.00 -2.15"}}, {"site_under_the_outermost_atoms_Å": 4.2, "the_guest_lies": "beside or over the vacancy, rather than in it", "formation_energy_eV": {"rev-vdW-DF2": 6.39, "RPBE": 6.17, "BEEF-vdW": 5.98, "r²SCAN+rVV10": 6.0, "range": "0.41 eV, 7% of their mean size", "signs": "agree"}, "in_rev-vdW-DF2": {"move_off_the_site_Å": 0.94, "height_over_the_clean_face's_outermost_atoms_Å": -3.61, "nearest_neighbours_Å": {"Ti": [2.07, 2.07, 2.21], "N": [2.11, 2.12, 2.12]}, "bader_charge_e": -0.68, "largest_move_of_a_film_atom_Å": 0.49, "it_and_its_neighbours_Å": "F 0.00 0.00 -3.61; Ti -0.56 1.45 -2.25; Ti 1.45 -0.56 -2.25; N -0.62 -0.62 -1.69; N -0.59 1.88 -4.39; N 1.89 -0.59 -4.39; Ti 1.50 1.50 -4.26"}}], "doubts": ["Some of these results are doubtful; see the notes after them."], "notes_on_the_results": {"doubts": ["The state at 2.2 Å isn't the lowest that was found. A structure with one of the film's atoms moved by over 1.5 Å lies 0.69 eV lower, in rev-vdW-DF2 on the structures' mesh, and such structures weren't sought for themselves.", "The state at 4.2 Å may be a magnet, as its test with spin gave no usable energy."]}, "run_times": ["rev-vdW-DF2 single points on a crystal at several volumes in VASP, 2 runs (2 atoms): 486 to 539 s each on 16 vCPUs (AMD EPYC).", "RPBE single points on a crystal at several volumes in VASP, 2 runs (2 atoms): 38 to 63 s each on 16 vCPUs (AMD EPYC).", "BEEF-vdW single points on a crystal at several volumes in VASP, 2 runs (2 atoms): 399 to 542 s each on 16 vCPUs (AMD EPYC).", "r²SCAN+rVV10 single points on a crystal at several volumes in VASP, 2 runs (2 atoms): 128 to 160 s each on 16 vCPUs (AMD EPYC).", "a search with the learned potential PET-MAD, 4 runs (96 atoms): 50 to 148 s each on 16 vCPUs (AMD EPYC).", "rev-vdW-DF2 relaxation of a slab in VASP, with the learned potential PET-MAD choosing the steps, 9 runs (96 atoms): 1,501 to 8,162 s each on 16 vCPUs (AMD EPYC, Intel Xeon).", "rev-vdW-DF2 single point on a slab in VASP, with Bader's charges by critic2, 3 runs (96 atoms): 1,173 to 1,274 s each on 16 vCPUs (AMD EPYC, Intel Xeon).", "RPBE, BEEF-vdW and r²SCAN+rVV10 single points on a slab in VASP, 3 runs (96 atoms): 5,242 to 6,830 s each on 16 vCPUs (AMD EPYC, Intel Xeon).", "rev-vdW-DF2 test for spin in VASP, 3 runs (96 atoms): 5,525 to 16,120 s each on 16 vCPUs (AMD EPYC).", "rev-vdW-DF2 relaxation of a molecule, and its single points in four functionals, in VASP, 2 runs (2 atoms): 132 to 278 s each on 16 vCPUs (AMD EPYC, Intel Xeon)."]}